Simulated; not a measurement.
{"series": "The ions of YCl3L (L neutral), in the gas", "what_changes": "the ligand L", "about": "These values are gathered from the members' own records, and the series may have further members that aren't given here. A pair of members is compared in the methods that have both. The methods disagree on it if two put it in opposite orders, each by more than any stated margin, and it's otherwise too close to tell if one is within that margin. Signs are counted likewise. A percentage is null where the mean size is within the margin. Agreement between methods doesn't show that they're right.", "quantities": [{"quantity": "the vertical ionisation energy, in eV", "methods_and_checks": ["Single points in PySCF, in a triple-zeta basis with diffuse functions (quadruple zeta for CCSD(T)), on ωB97X-D3(BJ) structures, with a shared spin–orbit shift and, unless the value is vertical, zero-point energy. A member may never have been made. The check that follows covers only the members that are marked as within it. On 24 measured vertical ionisation energies of transition metals' compounds (d⁰ and d¹⁰ halides and oxides, metallocenes and two carbonyls), ωB97M-V is off by a mean of 0.22 eV (2.3%), which passes the limit of 5% that was set beforehand, as do its trends."], "members": [{"member": "YCl3(C2H4) (L = C2H4, ethylene)", "ωB97M-V": 11.15, "PBE0-D3(BJ)": 10.55, "r²SCAN-D4": 10.26, "B2GP-PLYP-D3(BJ)": 10.92, "CCSD(T)": 11.24}, {"member": "YCl3(CO) (L = CO, carbonyl)", "ωB97M-V": 11.33, "PBE0-D3(BJ)": 10.73, "r²SCAN-D4": 10.43, "B2GP-PLYP-D3(BJ)": 11.09, "CCSD(T)": 11.4}, {"member": "YCl3(PH3) (L = PH3, phosphine)", "ωB97M-V": 11.06, "PBE0-D3(BJ)": 10.43, "r²SCAN-D4": 10.13, "B2GP-PLYP-D3(BJ)": 10.82, "CCSD(T)": 11.14}, {"member": "YCl3(PMe3) (L = PMe3, trimethylphosphine)", "ωB97M-V": 10.11, "PBE0-D3(BJ)": 9.75, "r²SCAN-D4": 9.48, "B2GP-PLYP-D3(BJ)": 10.07}, {"member": "YCl3(AsH3) (L = AsH3, arsine)", "note": "In ωB97M-V, YCl3(AsH3)⁺ at the neutral's structure slid away from the electronic state that it started in.", "ωB97M-V": 11.07, "PBE0-D3(BJ)": 10.45, "r²SCAN-D4": 10.15, "B2GP-PLYP-D3(BJ)": 10.87, "CCSD(T)": 11.15}, {"member": "YCl3(NH3) (L = NH3, ammine)", "ωB97M-V": 11.01, "PBE0-D3(BJ)": 10.39, "r²SCAN-D4": 10.08, "B2GP-PLYP-D3(BJ)": 10.78, "CCSD(T)": 11.11}, {"member": "YCl3(NHMe2) (L = NHMe2, dimethylamine)", "ωB97M-V": 10.9, "PBE0-D3(BJ)": 10.27, "r²SCAN-D4": 9.96, "B2GP-PLYP-D3(BJ)": 10.66, "CCSD(T)": 11.0}, {"member": "YCl3(NMe3) (L = NMe3, trimethylamine)", "ωB97M-V": 10.85, "PBE0-D3(BJ)": 10.22, "r²SCAN-D4": 9.83, "B2GP-PLYP-D3(BJ)": 10.61}, {"member": "YCl3(py) (L = py, pyridine)", "ωB97M-V": 10.67, "PBE0-D3(BJ)": 10.02, "r²SCAN-D4": 9.66, "B2GP-PLYP-D3(BJ)": 10.7}, {"member": "YCl3(NCMe) (L = NCMe, acetonitrile)", "ωB97M-V": 10.62, "PBE0-D3(BJ)": 10.02, "r²SCAN-D4": 9.72, "B2GP-PLYP-D3(BJ)": 10.41, "CCSD(T)": 10.75}, {"member": "YCl3(OH2) (L = OH2, aqua)", "ωB97M-V": 11.1, "PBE0-D3(BJ)": 10.5, "r²SCAN-D4": 10.2, "B2GP-PLYP-D3(BJ)": 11.13, "CCSD(T)": 11.2}, {"member": "YCl3(OMe2) (L = OMe2, dimethyl ether)", "ωB97M-V": 10.92, "PBE0-D3(BJ)": 10.31, "r²SCAN-D4": 10.0, "B2GP-PLYP-D3(BJ)": 10.69, "CCSD(T)": 11.01}, {"member": "YCl3(thf) (L = thf, tetrahydrofuran)", "ωB97M-V": 10.73, "PBE0-D3(BJ)": 10.11, "r²SCAN-D4": 9.74, "B2GP-PLYP-D3(BJ)": 10.58}, {"member": "YCl3(SMe2) (L = SMe2, dimethyl sulfide)", "ωB97M-V": 10.68, "PBE0-D3(BJ)": 10.19, "r²SCAN-D4": 9.82, "B2GP-PLYP-D3(BJ)": 10.68, "CCSD(T)": 10.8}], "agreement": {"margin": 0.05, "all methods": {"on_each_member's_sign": {"agree": 14, "disagree": 0}, "on_each_pair's_order": {"agree": 68, "disagree": 5, "too_close_to_tell": 18}}, "PBE0-D3(BJ) against ωB97M-V": {"on_each_member's_sign": {"agree": 14, "disagree": 0}, "on_each_pair's_order": {"agree": 80, "disagree": 0, "too_close_to_tell": 11}, "mean_difference": -0.59, "mean_absolute_difference_as_percent_of_the_mean_size": 5.4, "mean_absolute_difference_in_changes_between_members_as_percent_of_their_mean_size": 19.6}, "r²SCAN-D4 against ωB97M-V": {"on_each_member's_sign": {"agree": 14, "disagree": 0}, "on_each_pair's_order": {"agree": 79, "disagree": 0, "too_close_to_tell": 12}, "mean_difference": -0.91, "mean_absolute_difference_as_percent_of_the_mean_size": 8.4, "mean_absolute_difference_in_changes_between_members_as_percent_of_their_mean_size": 26.7}, "B2GP-PLYP-D3(BJ) against ωB97M-V": {"on_each_member's_sign": {"agree": 14, "disagree": 0}, "on_each_pair's_order": {"agree": 71, "disagree": 3, "too_close_to_tell": 17}, "mean_difference": -0.156, "mean_absolute_difference_as_percent_of_the_mean_size": 1.5, "mean_absolute_difference_in_changes_between_members_as_percent_of_their_mean_size": 34.7}, "CCSD(T) against ωB97M-V": {"on_each_member's_sign": {"agree": 10, "disagree": 0}, "on_each_pair's_order": {"agree": 37, "disagree": 0, "too_close_to_tell": 8}, "mean_difference": 0.096, "mean_absolute_difference_as_percent_of_the_mean_size": 0.9, "mean_absolute_difference_in_changes_between_members_as_percent_of_their_mean_size": 8.6}}}, {"quantity": "the adiabatic ionisation energy, in eV", "methods_and_checks": ["Single points in PySCF, in a triple-zeta basis with diffuse functions (quadruple zeta for CCSD(T)), on ωB97X-D3(BJ) structures, with a shared spin–orbit shift and, unless the value is vertical, zero-point energy. A member may never have been made. Each ion has the lowest form that any start reached. Other isomers weren't searched for, and may lie lower. The check that follows covers only the members that are marked as within it. On 23 measured adiabatic ionisation energies of transition metals' compounds (small oxides, carbonyls, Cp compounds and three monofluorides), ωB97M-V is off by a mean of 0.22 eV (2.9%), which passes the limit of 5% that was set beforehand, as do its trends."], "members": [{"member": "YCl3(C2H4) (L = C2H4, ethylene)", "note": "YCl3(C2H4)⁺ has 2 stretched or broken Y–C bonds (3.78 Å). Without the long bonds, its pieces are YCl3 (Hirshfeld charge +0.49) and C2H4 (Hirshfeld charge +0.51). They share the spin, and are closest at Cl and C (2.30 Å). DFT tends to favour such a sharing of the charge falsely. So this value isn't comparable with an intact ion's.", "ωB97M-V": 10.02, "PBE0-D3(BJ)": 9.79, "r²SCAN-D4": 9.7, "B2GP-PLYP-D3(BJ)": 10.07, "CCSD(T)": 10.22}, {"member": "YCl3(CO) (L = CO, carbonyl)", "ωB97M-V": 10.39, "PBE0-D3(BJ)": 10.19, "r²SCAN-D4": 10.15, "B2GP-PLYP-D3(BJ)": 10.36, "CCSD(T)": 10.48}, {"member": "YCl3(PH3) (L = PH3, phosphine)", "ωB97M-V": 9.76, "PBE0-D3(BJ)": 9.49, "r²SCAN-D4": 9.4, "B2GP-PLYP-D3(BJ)": 9.75, "CCSD(T)": 9.89}, {"member": "YCl3(PMe3) (L = PMe3, trimethylphosphine)", "ωB97M-V": 8.65, "PBE0-D3(BJ)": 8.48, "r²SCAN-D4": 8.37, "B2GP-PLYP-D3(BJ)": 8.68}, {"member": "YCl3(AsH3) (L = AsH3, arsine)", "ωB97M-V": 9.64, "PBE0-D3(BJ)": 9.44, "r²SCAN-D4": 9.38, "B2GP-PLYP-D3(BJ)": 9.65, "CCSD(T)": 9.76}, {"member": "YCl3(NH3) (L = NH3, ammine)", "ωB97M-V": 10.04, "PBE0-D3(BJ)": 9.84, "r²SCAN-D4": 9.81, "B2GP-PLYP-D3(BJ)": 10.04, "CCSD(T)": 10.16}, {"member": "YCl3(NHMe2) (L = NHMe2, dimethylamine)", "note": "YCl3(NHMe2)⁺ has 1 stretched or broken Y–N bond (4.00 Å). Without the long bond, its pieces are YCl3 (Hirshfeld charge +0.17) and C2H7N (Hirshfeld charge +0.83). So this value isn't comparable with an intact ion's.", "ωB97M-V": 9.31, "PBE0-D3(BJ)": 9.08, "r²SCAN-D4": 8.97, "B2GP-PLYP-D3(BJ)": 9.38, "CCSD(T)": 9.47}, {"member": "YCl3(NMe3) (L = NMe3, trimethylamine)", "note": "YCl3(NMe3)⁺ has 1 stretched or broken Y–N bond (4.10 Å). Without the long bond, its pieces are YCl3 (Hirshfeld charge +0.12) and C3H9N (Hirshfeld charge +0.88). So this value isn't comparable with an intact ion's.", "ωB97M-V": 8.99, "PBE0-D3(BJ)": 8.77, "r²SCAN-D4": 8.66, "B2GP-PLYP-D3(BJ)": 9.1}, {"member": "YCl3(py) (L = py, pyridine)", "ωB97M-V": 9.62, "PBE0-D3(BJ)": 9.41, "r²SCAN-D4": 9.38, "B2GP-PLYP-D3(BJ)": 9.6}, {"member": "YCl3(NCMe) (L = NCMe, acetonitrile)", "ωB97M-V": 9.61, "PBE0-D3(BJ)": 9.4, "r²SCAN-D4": 9.37, "B2GP-PLYP-D3(BJ)": 9.62, "CCSD(T)": 9.76}, {"member": "YCl3(OH2) (L = OH2, aqua)", "ωB97M-V": 10.03, "PBE0-D3(BJ)": 9.83, "r²SCAN-D4": 9.8, "B2GP-PLYP-D3(BJ)": 10.02, "CCSD(T)": 10.14}, {"member": "YCl3(OMe2) (L = OMe2, dimethyl ether)", "ωB97M-V": 9.82, "PBE0-D3(BJ)": 9.62, "r²SCAN-D4": 9.59, "B2GP-PLYP-D3(BJ)": 9.8, "CCSD(T)": 9.93}, {"member": "YCl3(thf) (L = thf, tetrahydrofuran)", "ωB97M-V": 9.69, "PBE0-D3(BJ)": 9.49, "r²SCAN-D4": 9.45, "B2GP-PLYP-D3(BJ)": 9.67}, {"member": "YCl3(SMe2) (L = SMe2, dimethyl sulfide)", "note": "YCl3(SMe2)⁺ has 1 stretched or broken Y–S bond (3.95 Å). Without the long bond, its pieces are YCl3 (Hirshfeld charge +0.24) and C2H6S (Hirshfeld charge +0.76). So this value isn't comparable with an intact ion's.", "ωB97M-V": 9.26, "PBE0-D3(BJ)": 9.09, "r²SCAN-D4": 8.98, "B2GP-PLYP-D3(BJ)": 9.33, "CCSD(T)": 9.39}], "agreement": {"margin": 0.05, "all methods": {"on_each_member's_sign": {"agree": 14, "disagree": 0}, "on_each_pair's_order": {"agree": 77, "disagree": 2, "too_close_to_tell": 12}}, "PBE0-D3(BJ) against ωB97M-V": {"on_each_member's_sign": {"agree": 14, "disagree": 0}, "on_each_pair's_order": {"agree": 81, "disagree": 0, "too_close_to_tell": 10}, "mean_difference": -0.208, "mean_absolute_difference_as_percent_of_the_mean_size": 2.2, "mean_absolute_difference_in_changes_between_members_as_percent_of_their_mean_size": 5.1}, "r²SCAN-D4 against ωB97M-V": {"on_each_member's_sign": {"agree": 14, "disagree": 0}, "on_each_pair's_order": {"agree": 79, "disagree": 0, "too_close_to_tell": 12}, "mean_difference": -0.273, "mean_absolute_difference_as_percent_of_the_mean_size": 2.8, "mean_absolute_difference_in_changes_between_members_as_percent_of_their_mean_size": 9.9}, "B2GP-PLYP-D3(BJ) against ωB97M-V": {"on_each_member's_sign": {"agree": 14, "disagree": 0}, "on_each_pair's_order": {"agree": 81, "disagree": 0, "too_close_to_tell": 10}, "mean_difference": 0.0171, "mean_absolute_difference_as_percent_of_the_mean_size": 0.3, "mean_absolute_difference_in_changes_between_members_as_percent_of_their_mean_size": 9.2}, "CCSD(T) against ωB97M-V": {"on_each_member's_sign": {"agree": 10, "disagree": 0}, "on_each_pair's_order": {"agree": 39, "disagree": 0, "too_close_to_tell": 6}, "mean_difference": 0.132, "mean_absolute_difference_as_percent_of_the_mean_size": 1.3, "mean_absolute_difference_in_changes_between_members_as_percent_of_their_mean_size": 8.5}}}, {"quantity": "the adiabatic electron affinity, in eV", "methods_and_checks": ["Single points in PySCF, in a triple-zeta basis with diffuse functions (quadruple zeta for CCSD(T)), on ωB97X-D3(BJ) structures, with a shared spin–orbit shift and, unless the value is vertical, zero-point energy. A member may never have been made. Each ion has the lowest form that any start reached. Other isomers weren't searched for, and may lie lower. The check that follows covers only the members that are marked as within it. On 36 measured adiabatic electron affinities of transition metals' compounds (mostly oxides and carbonyls, with only two halides), ωB97M-V is off by a mean of 0.20 eV (9.8%), which passes the limit of 12% that was set beforehand, as do its trends."], "members": [{"member": "YCl3(C2H4) (L = C2H4, ethylene)", "ωB97M-V": 1.82, "PBE0-D3(BJ)": 1.94, "r²SCAN-D4": 1.98, "B2GP-PLYP-D3(BJ)": 1.8, "CCSD(T)": 1.79}, {"member": "YCl3(CO) (L = CO, carbonyl)", "ωB97M-V": 1.81, "PBE0-D3(BJ)": 2.0, "r²SCAN-D4": 2.06, "B2GP-PLYP-D3(BJ)": 1.79, "CCSD(T)": 1.75}, {"member": "YCl3(PH3) (L = PH3, phosphine)", "ωB97M-V": 0.89, "PBE0-D3(BJ)": 1.01, "r²SCAN-D4": 1.07, "B2GP-PLYP-D3(BJ)": 0.9, "CCSD(T)": 0.94}, {"member": "YCl3(PMe3) (L = PMe3, trimethylphosphine)", "ωB97M-V": 0.56, "PBE0-D3(BJ)": 0.61, "r²SCAN-D4": 0.68, "B2GP-PLYP-D3(BJ)": 0.57}, {"member": "YCl3(AsH3) (L = AsH3, arsine)", "ωB97M-V": 0.95, "PBE0-D3(BJ)": 1.08, "r²SCAN-D4": 1.15, "B2GP-PLYP-D3(BJ)": 0.98, "CCSD(T)": 1.02}, {"member": "YCl3(NH3) (L = NH3, ammine)", "ωB97M-V": 0.5, "PBE0-D3(BJ)": 0.62, "r²SCAN-D4": 0.65, "B2GP-PLYP-D3(BJ)": 0.57, "CCSD(T)": 0.62}, {"member": "YCl3(NHMe2) (L = NHMe2, dimethylamine)", "ωB97M-V": 0.37, "PBE0-D3(BJ)": 0.47, "r²SCAN-D4": 0.53, "B2GP-PLYP-D3(BJ)": 0.41, "CCSD(T)": 0.47}, {"member": "YCl3(NMe3) (L = NMe3, trimethylamine)", "ωB97M-V": 0.23, "PBE0-D3(BJ)": 0.31, "r²SCAN-D4": 0.34, "B2GP-PLYP-D3(BJ)": 0.25}, {"member": "YCl3(py) (L = py, pyridine)", "ωB97M-V": 1.44, "PBE0-D3(BJ)": 1.53, "r²SCAN-D4": 1.59, "B2GP-PLYP-D3(BJ)": 1.34}, {"member": "YCl3(NCMe) (L = NCMe, acetonitrile)", "note": "YCl3(NCMe)⁻ has 1 new Y–C contact at a bonding distance (2.48 Å). So this value isn't comparable with an intact ion's.", "ωB97M-V": 1.45, "PBE0-D3(BJ)": 1.55, "r²SCAN-D4": 1.61, "B2GP-PLYP-D3(BJ)": 1.4, "CCSD(T)": 1.43}, {"member": "YCl3(OH2) (L = OH2, aqua)", "ωB97M-V": 0.73, "PBE0-D3(BJ)": 0.83, "r²SCAN-D4": 0.88, "B2GP-PLYP-D3(BJ)": 0.77, "CCSD(T)": 0.81}, {"member": "YCl3(OMe2) (L = OMe2, dimethyl ether)", "ωB97M-V": 0.38, "PBE0-D3(BJ)": 0.5, "r²SCAN-D4": 0.56, "B2GP-PLYP-D3(BJ)": 0.41, "CCSD(T)": 0.48}, {"member": "YCl3(thf) (L = thf, tetrahydrofuran)", "ωB97M-V": 0.29, "PBE0-D3(BJ)": 0.38, "r²SCAN-D4": 0.45, "B2GP-PLYP-D3(BJ)": 0.32}, {"member": "YCl3(SMe2) (L = SMe2, dimethyl sulfide)", "note": "YCl3(SMe2)⁻ has 1 stretched or broken S–C bond (3.52 Å). Without the long bond, its pieces are CH3Cl3SY (Hirshfeld charge -1.01) and CH3 (Hirshfeld charge +0.01). So this value isn't comparable with an intact ion's.", "ωB97M-V": 1.28, "PBE0-D3(BJ)": 1.22, "r²SCAN-D4": 1.45, "B2GP-PLYP-D3(BJ)": 1.32, "CCSD(T)": 1.35}], "agreement": {"margin": 0.05, "all methods": {"on_each_member's_sign": {"agree": 14, "disagree": 0}, "on_each_pair's_order": {"agree": 86, "disagree": 0, "too_close_to_tell": 5}}, "PBE0-D3(BJ) against ωB97M-V": {"on_each_member's_sign": {"agree": 14, "disagree": 0}, "on_each_pair's_order": {"agree": 87, "disagree": 0, "too_close_to_tell": 4}, "mean_difference": 0.0964, "mean_absolute_difference_as_percent_of_the_mean_size": 11.6, "mean_absolute_difference_in_changes_between_members_as_percent_of_their_mean_size": 8.2}, "r²SCAN-D4 against ωB97M-V": {"on_each_member's_sign": {"agree": 14, "disagree": 0}, "on_each_pair's_order": {"agree": 87, "disagree": 0, "too_close_to_tell": 4}, "mean_difference": 0.164, "mean_absolute_difference_as_percent_of_the_mean_size": 18.1, "mean_absolute_difference_in_changes_between_members_as_percent_of_their_mean_size": 5.5}, "B2GP-PLYP-D3(BJ) against ωB97M-V": {"on_each_member's_sign": {"agree": 14, "disagree": 0}, "on_each_pair's_order": {"agree": 86, "disagree": 0, "too_close_to_tell": 5}, "mean_difference": 0.00929, "mean_absolute_difference_as_percent_of_the_mean_size": 4.0, "mean_absolute_difference_in_changes_between_members_as_percent_of_their_mean_size": 7.2}, "CCSD(T) against ωB97M-V": {"on_each_member's_sign": {"agree": 10, "disagree": 0}, "on_each_pair's_order": {"agree": 43, "disagree": 0, "too_close_to_tell": 2}, "mean_difference": 0.048, "mean_absolute_difference_as_percent_of_the_mean_size": 6.9, "mean_absolute_difference_in_changes_between_members_as_percent_of_their_mean_size": 10.9}}}, {"quantity": "the peak of the total cross section for ionisation by electrons, in Å²", "methods_and_checks": ["The binary-encounter-Bethe (BEB) model, on PySCF's Hartree–Fock orbitals with its threshold moved to DFT's ionisation energy, or on G₀W₀'s levels from ωB97X-D3(BJ). Both have core potentials beyond Ne. On 1 measured peak cross section of a transition metal's compound, BEB on Hartree–Fock's levels is off by 0.30 Å² (2.0%), but that is too few to judge."], "members": [{"member": "YCl3(C2H4) (L = C2H4, ethylene)", "BEB on Hartree–Fock's levels": 17.7, "BEB on G₀W₀'s levels": 19.8}, {"member": "YCl3(CO) (L = CO, carbonyl)", "BEB on Hartree–Fock's levels": 15.3, "BEB on G₀W₀'s levels": 17.3}, {"member": "YCl3(PH3) (L = PH3, phosphine)", "BEB on Hartree–Fock's levels": 17.8, "BEB on G₀W₀'s levels": 19.7}, {"member": "YCl3(PMe3) (L = PMe3, trimethylphosphine)", "BEB on Hartree–Fock's levels": 24.7, "BEB on G₀W₀'s levels": 28.0}, {"member": "YCl3(AsH3) (L = AsH3, arsine)", "BEB on Hartree–Fock's levels": 18.0, "BEB on G₀W₀'s levels": 20.0}, {"member": "YCl3(NH3) (L = NH3, ammine)", "BEB on Hartree–Fock's levels": 16.1, "BEB on G₀W₀'s levels": 18.0}, {"member": "YCl3(NHMe2) (L = NHMe2, dimethylamine)", "BEB on Hartree–Fock's levels": 20.5, "BEB on G₀W₀'s levels": 23.1}, {"member": "YCl3(NMe3) (L = NMe3, trimethylamine)", "BEB on Hartree–Fock's levels": 22.6, "BEB on G₀W₀'s levels": 25.6}, {"member": "YCl3(py) (L = py, pyridine)", "BEB on Hartree–Fock's levels": 24.2, "BEB on G₀W₀'s levels": 27.4}, {"member": "YCl3(NCMe) (L = NCMe, acetonitrile)", "BEB on Hartree–Fock's levels": 19.1, "BEB on G₀W₀'s levels": 21.4}, {"member": "YCl3(OH2) (L = OH2, aqua)", "BEB on Hartree–Fock's levels": 15.4, "BEB on G₀W₀'s levels": 17.3}, {"member": "YCl3(OMe2) (L = OMe2, dimethyl ether)", "BEB on Hartree–Fock's levels": 19.7, "BEB on G₀W₀'s levels": 22.2}, {"member": "YCl3(thf) (L = thf, tetrahydrofuran)", "BEB on Hartree–Fock's levels": 23.5, "BEB on G₀W₀'s levels": 26.7}, {"member": "YCl3(SMe2) (L = SMe2, dimethyl sulfide)", "BEB on Hartree–Fock's levels": 21.7, "BEB on G₀W₀'s levels": 24.5}], "agreement": {"BEB on G₀W₀'s levels against BEB on Hartree–Fock's levels": {"on_each_member's_sign": {"agree": 14, "disagree": 0}, "on_each_pair's_order": {"agree": 89, "disagree": 1, "too_close_to_tell": 1}, "mean_difference": 2.48, "mean_absolute_difference_as_percent_of_the_mean_size": 12.6, "mean_absolute_difference_in_changes_between_members_as_percent_of_their_mean_size": 16.4}}}, {"quantity": "the mean static electronic polarisability, in Å³", "methods_and_checks": ["ωB97M-V without its VV10 term, in PySCF, with all electrons in x2c-TZVPPall and diffuse functions. The polarisability is the electronic part alone, from the dipole in small static fields. The check that follows covers only the members that are marked as within it. On 16 measured polarisabilities (of hydrides, halides, three metallocenes and OsO4), ωB97M-V is off by a mean of 0.31 Å³ (3.6%), which passes the limit of 6% that was set beforehand, as do its trends."], "members": [{"member": "YCl3(C2H4) (L = C2H4, ethylene)", "ωB97M-V": 15.4}, {"member": "YCl3(CO) (L = CO, carbonyl)", "ωB97M-V": 13.7}, {"member": "YCl3(PH3) (L = PH3, phosphine)", "ωB97M-V": 16.0}, {"member": "YCl3(PMe3) (L = PMe3, trimethylphosphine)", "ωB97M-V": 21.3}, {"member": "YCl3(AsH3) (L = AsH3, arsine)", "ωB97M-V": 16.7}, {"member": "YCl3(NH3) (L = NH3, ammine)", "ωB97M-V": 13.5}, {"member": "YCl3(NHMe2) (L = NHMe2, dimethylamine)", "ωB97M-V": 16.9}, {"member": "YCl3(NMe3) (L = NMe3, trimethylamine)", "ωB97M-V": 18.5}, {"member": "YCl3(py) (L = py, pyridine)", "ωB97M-V": 21.1}, {"member": "YCl3(NCMe) (L = NCMe, acetonitrile)", "ωB97M-V": 16.4}, {"member": "YCl3(OH2) (L = OH2, aqua)", "ωB97M-V": 13.0}, {"member": "YCl3(OMe2) (L = OMe2, dimethyl ether)", "ωB97M-V": 16.3}, {"member": "YCl3(thf) (L = thf, tetrahydrofuran)", "ωB97M-V": 19.2}, {"member": "YCl3(SMe2) (L = SMe2, dimethyl sulfide)", "ωB97M-V": 18.6}]}]}